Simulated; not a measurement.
{"property": "binding energies and charge levels of a defect pair", "host": "silicon", "formula": "Si", "space_group": "Fd-3m", "defect": "As on a site of Si next to Sn on a site of Si", "symbol": "As_Si–Sn_Si", "method": "The defects' values and the gaps are calculated by DFT, and not measured. The main ones are the hybrid HSE06's, with r²SCAN's beside them where those were obtained. The program is the DFT code, a plane-wave PAW code, at 420 eV, with one mean-value k-point in each supercell. In every functional the cell is held at r²SCAN's lattice, and the host's sites and the distances between them are r²SCAN's. At each charge r²SCAN relaxed many starts in the small cell (sites, bonds made or broken, spins and random moves), and the best of those in the main cell. HSE06 then relaxed the best few at the charges that might be stable, with further starts where a carrier might settle on one atom. In the main cell the lowest states' energies add r²SCAN's change from that k-point to a 2×2×2 mesh. Charged cells have Kumagai and Oba's correction (Phys. Rev. B 89, 195205), by our own code, with the static permittivity. Band edges are the perfect crystal's in the same functional, a hybrid's from a coarse mesh plus r²SCAN's change to a fine one, and they aren't shifted to the measured gap. As a check of the size, r²SCAN's lowest structures were relaxed again in the large cell. There is no spin–orbit coupling, dispersion term or vibrational energy. Each run's spin is collinear and fixed. Open shells with no net spin were tried only on dangling bonds in a covalent crystal, or where some moments had turned over by themselves. Holes on separate anions were mostly tried only with parallel spins, so their net spin is undecided.", "known_error": "Against 60 measured levels of pairs, most of them in Si and none a deep one in an oxide, this method's HSE06 missed by 0.09 eV on average and by at most 0.42, so close levels or spins may be in the wrong order, and 14 of the 60 came out metastable or at or beyond a band's edge. Against 18 measured binding energies HSE06 missed by 0.21 eV on average and by at most 0.74, nearly always binding too strongly. Other functionals' values weren't checked against measurements. Levels in wide-gap oxides and nitrides are probably less sure, since they move with the share of exact exchange. The large cell moved about 95% of r²SCAN's levels and bindings by 0.09 eV or less, though it tends to move a layered host's further. Searching 61 defects again, with three times the random moves, found a lower state in HSE06 for 5 of them, by 0.2 to 0.5 eV, and at 7 of 183 stable charges.", "definitions": "The two parts are nearest neighbours of their kinds of site, and an interstitial lies beside its partner or on an atom beside it. A binding energy is the separate parts' energy less the pair's, so it's positive where they attract. At a fixed charge the parts share it in the cheapest way that their counted states allow, which may leave a hole (h⁺) or an electron (e⁻) to the crystal. At a given Fermi level each has its own stable charge, and electrons come and go at that level. A neutral defect is the lowest of its neutral state and its charged ones with their carriers given to the crystal, at the band's edge or self-trapped. Each charge has the lowest sites, shape and spin that were found for it, so a level may join states on unlike sites. Levels are thermodynamic. Stable charges, structures and unlabelled values are HSE06's. A level at or just beyond an edge is of a localised state, and may lie inside the real gap, above all where HSE06's is too narrow. Another functional's values are for the same charges, from its own valence band, and may lie outside its own gap. They're left out where no such state was obtained in it, or its lowest isn't counted. A state isn't counted if a carrier has over 30% of its weight spread on the far half of the atoms, so shallow, hydrogen-like levels are missing, and such a donor or acceptor shows as charged across the gap. Nor is one in which the host breaks down at an extreme charge, by joining its anions with more holes than the parts bring or by further atoms leaving their sites, though most that have a milder charge's shape do count, as do most pairs with v_O at +2. Such states weren't searched in full. A state's energy is its cell's less the perfect cell's, with its electrons exchanged at the valence band's top and no reservoir for its atoms. Its nearest atoms are in Å from its middle. An atom's moment is the spin in its share of the cell, which can be a neighbour's dangling bond's. A small v is a vacancy.", "notes_with_values_in_HSE06_unless_they_name_another_method": [], "band_gap_eV": {"HSE06": 1.14, "r2SCAN": 0.77}, "binding_energies": {"at_fixed_charge": [{"reaction": "As_Si(+1) + Sn_Si(0) → As_Si–Sn_Si(+1)", "binding_eV": {"HSE06": 0.14, "r2SCAN": 0.14, "r2SCAN_in_the_large_cell": 0.15}}], "by_fermi_level_in_HSE06": [{"fermi_level": "the valence band's top", "reaction": "As_Si(+1) + Sn_Si(0) → As_Si–Sn_Si(+1)", "binding_eV": {"HSE06": 0.14}}, {"fermi_level": "mid-gap", "reaction": "As_Si(+1) + Sn_Si(0) → As_Si–Sn_Si(+1)", "binding_eV": {"HSE06": 0.14}}, {"fermi_level": "the conduction band's bottom", "reaction": "As_Si(+1) + Sn_Si(0) → As_Si–Sn_Si(+1)", "binding_eV": {"HSE06": 0.14}}], "between_neutral_defects_in_HSE06": {"binding_eV": {"HSE06": 0.14}, "with_their_carriers_in_the_crystal": ["As_Si–Sn_Si(+1)", "As_Si(+1)"]}, "further_apart_in_r2SCAN": {"charge": 1, "about": "Some pairings beyond nearest neighbours, on the nearest pair's kinds of site, each relaxed once at its spin, with no search. A negative energy means that it's bound more strongly.", "pairings": [{"sites_apart_Å": 3.85, "energy_above_the_nearest_pair_eV": {"r2SCAN": 0.15}}, {"sites_apart_Å": 4.52, "energy_above_the_nearest_pair_eV": {"r2SCAN": 0.16}}, {"sites_apart_Å": 5.45, "energy_above_the_nearest_pair_eV": {"r2SCAN": 0.15}}]}}, "stable_charges_in_HSE06": [1], "charge_transition_levels": [], "parts_alone": {"As_Si": {"stable_charges_in_HSE06": [1], "charge_transition_levels": []}, "Sn_Si": {"stable_charges_in_HSE06": [0], "charge_transition_levels": []}}, "states": [{"method": "HSE06, with r²SCAN's change to the finer mesh in its energy", "charge": 1, "stable_for_fermi_levels_eV": [0.0, 1.14], "net_spin_μB": 0, "structure": "One As lies on a 4-fold site of Si, with 3 Si at 2.40 Å and 1 Sn at 2.61 Å. One Sn lies on a 4-fold site of Si, with 3 Si at 2.53 Å and 1 As at 2.61 Å. Those two atoms are 2.61 Å apart.", "energy_eV": {"HSE06": -9613.042}, "of_which_Kumagai_Oba_correction_eV": 0.171, "nearest_atoms": ["As -0.76 0.75 0.76", "Sn 0.76 -0.75 -0.76", "Si -2.09 2.09 -0.72", "Si 0.72 2.09 2.09", "Si -2.09 -0.73 2.09", "Si 2.17 -2.17 0.79", "Si -0.79 -2.17 -2.17", "Si 2.17 0.80 -2.17"]}], "search": {"charges_tried": [-1, 0, 1, 2, 3], "r2SCAN_relaxations_in_the_small_cell": 147, "r2SCAN_relaxations_in_the_main_cell": 5, "HSE06_relaxations": 2}, "host_crystal": {"lattice": "relaxed in r²SCAN", "primitive_cell_Å": ["0.0000 2.7221 -2.7221", "-2.7221 -2.7221 0.0000", "0.0000 2.7221 2.7221"], "atoms_Å": ["Si -2.0415 0.6805 -2.0416", "Si -0.6805 2.0416 2.0416"], "static_permittivity_in_r2SCAN_xx_yy_zz": [11.7, 11.7, 11.7], "supercells": {"small": {"atoms": 64, "nearest_image_Å": 10.9}, "main": {"atoms": 216, "nearest_image_Å": 16.3, "matrix": [[-3, -6, -3], [-3, 0, 3], [-3, 0, -3]], "k_point": [0.23, -0.23, -0.25]}, "large": {"atoms": 512, "nearest_image_Å": 21.8}}}, "run_times": ["search of many r²SCAN relaxations, four at a time, in the small cell, 8 runs (64 atoms): 316 to 764 s each on 16 vCPUs (AMD EPYC).", "r²SCAN relaxation, in the main cell, 9 runs: 70 to 217 s each on 8 vCPUs (AMD EPYC).", "HSE06 band edges, in the primitive cell (2 atoms): 7 s on 32 vCPUs (AMD EPYC).", "r²SCAN band edges, in the primitive cell, 2 runs (2 atoms): 6 to 14 s each on 32 vCPUs (AMD EPYC).", "HSE06 relaxation, in the main cell, 3 runs: 7 to 17 s each on one H100.", "r²SCAN single point, in the main cell on 2×2×2 k-points, 8 runs: 87 to 433 s each on 16 vCPUs (AMD EPYC).", "r²SCAN single point, in the main cell, 2 runs: 64 to 129 s each on 8 vCPUs (AMD EPYC).", "r²SCAN relaxation, in the large cell: 113 s on 32 vCPUs (AMD EPYC).", "r²SCAN relaxation, in the large cell, 2 runs: 10 to 15 s each on one H100."]}